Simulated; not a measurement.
{"formula": "PaTa6Cl18", "space_group": "R-3", "property": "magnetic ordering temperature, exchange couplings and magnons", "method": {"name": "r²SCAN+rVV10 fit to collinear orders' energies, with a classical Monte Carlo", "program": "The DFT code and UppASD 6.0.2", "known_error": "Our tests had too few crystals with such spins to give its error."}, "notes": ["These values belong to the calculated collinear order, which may well not be the real one, and another order would have others.", "The couplings are from the energies of collinear orders, with the relaxed crystal held. 6 runs were made, in cells of up to 50 atoms. The k-meshes have 18 to 25 points.", "The remaining notes are on the crystal's structure and ground state.", "Few compounds of Pa have been made, so a missing competing phase is likelier than usual.", "A partly filled 5f shell has several states in r²SCAN, and a calculation can end in one that is up to 0.1 eV per atom above the lowest, with another gap and another ranking of the magnetic orders.", "r²SCAN puts the filled 5f levels of protactinium too high and the empty ones too low, so the real gap may be much wider than r²SCAN's, as it was by 1.5 to 2 eV in our tests of three dioxides.", "With spin–orbit coupling a gap in r²SCAN+rVV10 is usually too narrow, so it needn't be nearer the real one than the gap without.", "r²SCAN+rVV10 can choose the wrong magnetic order, or give one to a crystal that really has none."], "caution": "Some of these results are doubtful; see the notes after them.", "values": {"curie_temperature_K": null}, "structure": {"cell": {"a": 9.293, "c": 25.458}, "sites": [["Pa", "3a", 0, 0, 0], ["Ta", "18f", 0.0394, 0.1935, 0.5457], ["Cl", "18f", 0.0323, 0.248, 0.9398], ["Cl", "18f", 0.056, 0.2486, 0.1673], ["Cl", "18f", 0.0472, 0.2319, 0.3901]], "relaxed_in": "r²SCAN+rVV10", "starting_structure": "a guess, made by putting other elements into another crystal's structure, and relaxing or resizing it with learned potentials"}, "ground_state": {"method": "r²SCAN+rVV10", "program": "dft", "energy_above_hull_meV_per_atom": 0, "magnetic_order": "ferromagnetic", "kind_of_order_is_decided_in_this_method": false}, "notes_on_the_results": {"notes": ["The fit is too poor for any of the figures below to be given as a value. Such a misfit comes from couplings of more than two spins, from orbitals that are filled differently in different orders, or from longer couplings than could be fitted.", "They are fitted to E = −Σ J e·e over pairs of unit vectors, so a positive J favours parallel spins. There are 2 couplings, out to 10.0 Å, which take in those of longer bonds. Of the couplings, 1 is too small to tell from none, and taken as none. The fit misses the energies by 0.00 meV per spin, where those energies span 0.00 meV per spin. The spins are Pa 1.0 μB, by the orders' net moments. Spin–orbit coupling is left out, and the functional describes the f moments of Pa badly, so what follows may be far from the truth.", "No coupling reaches 0.01 meV, so its spins are as good as free, and there are no values.", "The remaining notes are on the crystal's structure and ground state.", "The ground state's moments on protactinium are the spins alone, without the orbital moments that spin–orbit coupling brings. The real moments on protactinium, and their order, may be quite different, or they may vanish.", "The magnetic order is undecided, since the lowest states are too close to rank with confidence. The spins lie 9.3 Å or more apart and hardly couple, so they would be paramagnetic at all but the lowest temperatures."]}, "run_times": {"this_property": ["r²SCAN+rVV10 single point, 6 runs (50 atoms, spin-polarised): from 26 s (25 k-points) to 79 s (18 k-points) on 16 vCPUs (Intel Xeon), summing to 5.3 min."]}}